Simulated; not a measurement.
{"material": "amorphous Sb₂₃Ge₉In₅Se₆₃", "family": "infrared chalcogenide glasses", "design": {"base": "Se", "second": "In", "second_percent": 5, "third": "Sb", "third_percent": 23, "fourth": "Ge", "fourth_percent": 9}, "nominal_atomic_percent": {"Ge": 9.0, "In": 5.0, "Sb": 23.0, "Se": 63.0}, "method": "One cell of this glass, which learned potentials quenched from the melt and DFT then relaxed. One cell's values scatter about the glass's. The melts were cooled under a load, which was chosen to bring six trial glasses near their measured densities. So fast a quench leaves more disorder than a real glass has, and the composition may really crystallise or unmix. The cells were relaxed in r²SCAN+rVV10 at one k-point, without spin, first by VASP and then more tightly by our DFT code, which moved this cell's atoms by up to 0.61 Å. The density, the neighbours, the spectrum and HSE06's levels are our DFT code's, of the cells as it left them. The moduli, the formation energy and any dielectric constant are VASP's, of the cells as VASP had left them. A cell counts as relaxed if no force is over 0.15 eV/Å. A learned potential proposes how the ions follow a strain or a field, and directions in which it slides are pinned. That can leave one cell's modulus a fifth too high. The moduli are Voigt's averages, an upper bound. Neighbours are counted within 0.4 Å of the sum of their covalent radii but not across four-membered rings, and their means are over the atoms. The mean bond length averages each kind of bond's median. The formation energy is from the elements' crystals and molecules, whose runs had their own cutoff and k-meshes, with no correction. The electrons' responses are plain r²SCAN's. The spectrum is our DFT code's, of independent electrons on a 2×2×2 mesh, with the empty bands raised by HSE06's shift. Tauc's line is fitted where α is 100,000 to 400,000 per cm. The index is at 1550 nm, from that spectrum alone. The index leaves out the defects' absorption, below the Tauc gap or under 0.25 eV in r²SCAN. From that cut up to the foot of the range of Tauc's fit, or to 0.2 eV above the cut if that is higher, ε₂ is capped by a curve of Tauc's form, (1 − cut/E)², which is scaled to meet the spectrum there, so that ε₂ falls to zero with no step. That shape is a choice. The cut, and the share of ε₂ that the cap keeps, are the whole glass's. A nearly gapless cell's index can be a fifth from the others'. In plain r²SCAN this cell's gap is 0.75 eV at Γ, but 0.66 eV on the spectrum's mesh, so a gap at Γ overstates its band gap.", "check_against_measurements": {"summary": "Against measurements on chalcogenide films and glasses, this method's mean error, and its root-mean-square error in a change, were: density 3% low and 4% (32 cases, and 1 with no value); Young's modulus 14% low and 20% (32 cases); index 7% high and 11% (18 cases); dielectric constant κ 4% high and 24% (8 cases, and 2 with no value); Tauc gap 22% low and 29% (27 cases). Over amorphous materials of all sorts, they were 1% high and 2% for 50 bond lengths, and 1% high and 13% for 53 coordination numbers. Between like materials the Tauc gap did no better than predicting no change. There were too few cases to judge dielectric constant κ. No formation energy or thermal conductivity was compared. The check didn't have the cap on the spectrum, or our DFT code's relaxation, spectra and levels, so the errors with those are untested.", "properties": {"density": {"bar": "met", "least_change_taken_as_resolved": "10%"}, "Young's modulus": {"bar": "missed, with an error in a change of 20%, against a bar of 13% and 44% for predicting no change", "least_change_taken_as_resolved": "22%"}, "refractive index": {"bar": "missed, with an error in a change of 11%, against a bar of 3.5% and 22% for predicting no change", "least_change_taken_as_resolved": "13%"}, "mean bond length": {"bar": "missed, with an error in a change of 2.7% among films, against a bar of 2% and 22% for predicting no change", "least_change_taken_as_resolved": "4%"}, "mean coordination number": {"bar": "missed, with an error in a change of 13% (15% among films), against a bar of 10% and 69% for predicting no change", "least_change_taken_as_resolved": "17%"}}, "failed": {"Tauc gap, between like materials": "an error in a change of 29%, against a bar of 9% and 24% for predicting no change"}}, "atoms_in_the_cell": {"Ge": 9, "In": 5, "Sb": 23, "Se": 63}, "density_g_per_cm3": 5.07, "youngs_modulus_gpa": null, "mean_coordination": 2.76, "mean_bond_length_angstrom": 2.577, "formation_energy_ev_per_atom": -0.236, "refractive_index": 2.972, "tauc_gap_ev": 1.454, "bulk_modulus_gpa": null, "shear_modulus_gpa": null, "hse06_gap_between_levels_at_gamma_ev": 1.179, "failures": ["It gave no response to a field. As VASP had left it, its gap in r²SCAN is under 0.25 eV, which is too narrow for a finite field."], "structure_from_the_learned_potential": {"cubic_cell_side_angstrom": 14.219, "positions_angstrom": {"Ge": [[5.778, 4.928, 11.4], [12.368, 4.338, 7.987], [2.897, 12.824, 1.048], [6.383, 9.761, 9.122], [12.725, 11.481, 6.969], [0.541, 0.843, 10.195], [2.944, 14.062, 8.532], [0.062, 0.492, 13.742], [6.085, 13.269, 13.722]], "In": [[0.189, 6.971, 10.457], [1.017, 9.54, 2.987], [11.329, 8.296, 12.599], [11.176, 12.499, 4.09], [14.174, 6.397, 0.917]], "Sb": [[4.539, 10.396, 3.207], [4.325, 2.445, 0.223], [6.767, 4.167, 4.638], [2.775, 5.161, 3.259], [2.978, 7.631, 12.831], [10.248, 10.04, 9.009], [10.4, 2.197, 4.819], [11.918, 9.668, 1.762], [0.185, 7.932, 6.391], [8.018, 10.022, 12.263], [1.734, 13.263, 4.818], [7.676, 13.823, 3.821], [0.041, 2.945, 4.241], [7.601, 1.52, 11.323], [7.903, 9.18, 4.046], [3.002, 9.756, 8.765], [4.707, 3.814, 7.851], [10.083, 6.457, 5.161], [10.636, 0.638, 0.901], [6.801, 14.0, 7.784], [10.258, 4.265, 1.248], [12.01, 3.26, 11.207], [6.799, 6.589, 0.445]], "Se": [[5.021, 5.623, 6.027], [13.472, 11.553, 2.611], [4.246, 3.204, 11.953], [5.863, 7.831, 3.212], [13.155, 7.751, 3.117], [1.671, 1.833, 8.352], [6.634, 1.145, 0.475], [8.721, 0.888, 9.038], [5.238, 4.526, 1.439], [11.838, 5.711, 14.01], [3.806, 13.323, 13.105], [1.33, 1.807, 12.233], [2.247, 1.631, 4.953], [13.786, 13.494, 6.376], [8.586, 5.982, 2.311], [2.392, 7.35, 1.876], [10.409, 3.962, 9.234], [7.973, 11.285, 8.249], [1.152, 5.771, 12.667], [2.341, 10.551, 0.836], [6.808, 4.448, 9.307], [5.886, 2.139, 6.181], [13.419, 9.121, 13.923], [13.928, 9.834, 8.14], [6.468, 11.183, 0.796], [12.077, 0.596, 3.262], [12.775, 2.485, 6.599], [9.853, 1.997, 12.469], [8.409, 2.089, 3.04], [4.786, 10.978, 10.322], [7.777, 8.242, 10.344], [4.249, 13.197, 2.94], [11.608, 4.298, 3.465], [1.295, 0.286, 1.53], [7.747, 5.082, 12.684], [5.532, 9.657, 13.524], [1.061, 3.967, 1.691], [9.323, 13.764, 5.816], [11.997, 6.599, 7.113], [9.093, 8.458, 14.019], [1.053, 5.079, 5.309], [14.165, 4.332, 9.496], [8.875, 4.411, 6.27], [1.797, 7.064, 8.215], [11.352, 10.293, 5.454], [12.661, 2.102, 0.045], [4.995, 0.535, 9.542], [7.571, 13.147, 11.91], [8.279, 7.971, 6.313], [3.539, 12.726, 6.698], [12.432, 0.895, 10.149], [6.401, 11.07, 5.0], [1.486, 12.873, 10.015], [1.646, 9.209, 11.211], [10.604, 10.739, 11.471], [11.424, 12.572, 14.119], [2.524, 9.874, 5.037], [9.206, 12.35, 2.28], [5.058, 8.556, 7.617], [11.855, 7.219, 10.378], [13.463, 12.665, 12.901], [4.488, 6.863, 10.857], [11.317, 12.409, 8.577]]}}, "structure_relaxed_by_dft": {"cubic_cell_side_angstrom": 14.34, "positions_angstrom": {"Ge": [[5.83, 4.86, 11.648], [12.498, 4.565, 7.991], [2.808, 12.902, 1.069], [6.35, 10.021, 9.162], [12.845, 11.716, 6.989], [0.607, 0.849, 10.299], [3.017, 14.195, 8.595], [14.331, 0.503, 13.849], [6.03, 13.036, 13.94]], "In": [[0.144, 7.082, 10.41], [1.012, 9.666, 2.935], [11.575, 7.94, 12.917], [11.229, 12.551, 4.058], [0.08, 6.56, 0.886]], "Sb": [[4.531, 10.415, 3.215], [4.542, 2.078, 0.327], [6.826, 4.356, 5.001], [2.777, 5.329, 3.275], [3.127, 7.451, 12.664], [10.238, 10.253, 8.905], [10.466, 2.254, 4.835], [12.098, 9.741, 1.742], [0.271, 8.427, 6.37], [8.304, 10.091, 12.322], [1.698, 13.512, 4.897], [7.743, 14.003, 3.76], [0.092, 3.053, 4.194], [7.76, 1.735, 11.132], [7.896, 9.19, 4.194], [2.987, 9.908, 8.829], [4.909, 3.5, 8.153], [10.166, 6.542, 5.307], [10.741, 0.565, 0.983], [6.918, 14.07, 7.787], [10.125, 4.357, 1.288], [12.183, 3.266, 11.227], [6.371, 6.277, 0.842]], "Se": [[5.196, 5.575, 6.666], [13.541, 11.686, 2.614], [4.341, 3.147, 12.29], [5.783, 7.862, 3.515], [13.347, 7.828, 3.105], [1.765, 1.865, 8.475], [6.844, 0.765, 0.421], [8.886, 0.801, 9.033], [5.451, 3.984, 1.819], [12.002, 5.625, 14.201], [3.794, 13.363, 13.252], [1.337, 1.784, 12.367], [2.268, 1.728, 4.98], [13.878, 13.757, 6.435], [8.595, 6.243, 2.244], [2.539, 7.506, 1.854], [10.616, 4.062, 9.318], [7.936, 11.398, 8.071], [1.09, 5.848, 12.7], [2.245, 10.655, 0.773], [7.114, 4.071, 9.749], [6.068, 2.126, 6.239], [13.601, 9.17, 14.027], [14.04, 10.133, 8.244], [6.37, 10.987, 0.962], [12.114, 0.578, 3.294], [12.912, 2.753, 6.549], [9.878, 2.276, 12.396], [8.397, 2.209, 3.14], [4.768, 11.124, 10.449], [7.733, 8.474, 10.394], [4.252, 13.219, 2.9], [11.559, 4.33, 3.446], [1.223, 0.266, 1.513], [7.641, 5.425, 13.012], [5.919, 9.519, 13.55], [1.171, 4.117, 1.635], [9.343, 13.817, 5.77], [12.036, 6.768, 7.149], [9.389, 8.684, 14.123], [0.952, 5.294, 5.173], [14.336, 4.534, 9.465], [9.054, 4.448, 6.429], [1.785, 7.317, 8.137], [11.524, 10.402, 5.51], [12.69, 2.079, 0.045], [5.122, 0.442, 9.622], [7.643, 12.657, 12.269], [8.333, 8.065, 6.477], [3.591, 12.959, 6.681], [12.63, 0.964, 10.089], [6.391, 11.198, 4.891], [1.548, 13.003, 10.061], [1.75, 9.169, 11.277], [10.427, 11.19, 11.286], [11.481, 12.654, 14.199], [2.244, 9.982, 5.172], [9.278, 12.482, 2.252], [5.059, 8.789, 7.667], [11.958, 7.654, 10.442], [13.485, 12.842, 12.938], [4.428, 6.468, 10.599], [11.342, 12.593, 8.551]]}}, "structure_as_vasp_had_left_it": {"cubic_cell_side_angstrom": 14.313, "positions_angstrom": {"Ge": [[5.827, 4.789, 11.442], [12.367, 4.516, 8.051], [2.904, 12.955, 1.062], [6.413, 9.838, 9.093], [12.838, 11.638, 7.081], [0.601, 0.797, 10.272], [3.005, 14.149, 8.586], [14.267, 0.502, 13.828], [6.114, 13.351, 13.898]], "In": [[0.204, 7.045, 10.448], [1.026, 9.602, 2.934], [11.379, 8.104, 12.814], [11.225, 12.551, 4.168], [14.299, 6.527, 0.857]], "Sb": [[4.651, 10.59, 3.206], [4.436, 2.357, 0.27], [6.863, 4.227, 4.795], [2.756, 5.332, 3.279], [3.119, 7.482, 12.723], [10.273, 10.067, 9.009], [10.489, 2.265, 4.898], [12.002, 9.648, 1.792], [0.318, 8.333, 6.375], [8.091, 9.984, 12.267], [1.672, 13.441, 4.915], [7.75, 13.991, 3.877], [0.067, 3.037, 4.179], [7.773, 1.374, 11.426], [8.003, 9.269, 4.089], [3.033, 9.802, 8.775], [4.819, 3.636, 7.942], [10.162, 6.497, 5.254], [10.699, 0.633, 1.068], [6.876, 14.066, 7.836], [10.194, 4.319, 1.275], [12.176, 3.21, 11.27], [6.719, 6.453, 0.443]], "Se": [[5.088, 5.554, 6.248], [13.503, 11.586, 2.572], [4.302, 3.095, 12.099], [5.904, 8.082, 3.135], [13.264, 7.764, 3.132], [1.724, 1.829, 8.455], [6.774, 1.122, 0.483], [8.823, 0.758, 9.14], [5.279, 4.451, 1.533], [11.913, 5.683, 14.088], [3.845, 13.504, 13.232], [1.286, 1.783, 12.34], [2.234, 1.682, 4.979], [13.852, 13.684, 6.507], [8.623, 6.149, 2.249], [2.437, 7.49, 1.814], [10.512, 3.988, 9.426], [8.03, 11.354, 8.282], [1.131, 5.801, 12.718], [2.466, 10.649, 0.846], [6.941, 4.176, 9.437], [6.062, 2.078, 6.174], [13.483, 9.17, 14.006], [14.098, 10.042, 8.269], [6.456, 11.235, 0.908], [12.152, 0.563, 3.355], [12.845, 2.724, 6.606], [10.009, 1.892, 12.519], [8.438, 2.192, 3.132], [4.823, 10.926, 10.419], [7.756, 8.265, 10.34], [4.263, 13.38, 2.944], [11.604, 4.325, 3.461], [1.147, 0.159, 1.523], [7.763, 5.038, 12.786], [5.523, 9.968, 13.524], [1.115, 4.082, 1.677], [9.389, 13.835, 5.865], [11.971, 6.714, 7.167], [9.078, 8.511, 14.106], [0.956, 5.248, 5.215], [14.223, 4.463, 9.524], [9.006, 4.435, 6.39], [1.828, 7.211, 8.17], [11.529, 10.354, 5.563], [12.715, 2.121, 0.182], [5.073, 0.52, 9.589], [7.596, 13.03, 12.099], [8.26, 8.012, 6.332], [3.571, 12.876, 6.687], [12.588, 0.918, 10.063], [6.528, 11.251, 4.941], [1.572, 12.936, 10.081], [1.722, 9.172, 11.299], [10.529, 10.746, 11.532], [11.415, 12.665, 14.264], [2.264, 9.87, 5.185], [9.275, 12.48, 2.329], [5.103, 8.742, 7.51], [11.966, 7.574, 10.382], [13.287, 12.887, 12.855], [4.441, 6.571, 10.66], [11.377, 12.436, 8.725]]}}, "notes_on_the_results": {"why_null": "Values of youngs_modulus_gpa, bulk_modulus_gpa and shear_modulus_gpa that aren't known to be sound are left out."}, "run_times": ["melt and quench on a learned NEP in LAMMPS, and an anneal on PET-MAD-S 1.6, 6 runs (100 atoms): 1,105 to 1,204 s each on 4 vCPUs (AMD EPYC).", "r²SCAN+rVV10 relaxation in our DFT code, 6 runs (100 atoms): 115 to 187 s each on 8 vCPUs (AMD EPYC).", "r²SCAN optical spectrum and HSE06 levels in our DFT code, 6 runs (100 atoms): 128 to 225 s each on 16 vCPUs (AMD EPYC, Intel Xeon)."]}